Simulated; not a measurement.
{"capacitor": "A film of polar (Pca2₁) ZrO₂ (001), 8 cation planes thick, at the polar bulk's lattice, between Ti-ended TiN(111) electrodes, with 1 O removed for each outermost cation at the top face", "model": "It's a periodic stack at 0 K, which starts as one domain with abrupt, coherent interfaces, though the search may move their outermost anions. One slab of the electrode joins the film's top to the next image's bottom, which shorts the capacitor. The cell's area is 80.0 Å², each plane has 6 of the film's cations, and the electrodes are strained onto it. Unless a change is named, the film starts stoichiometric, with each face ending in half of a plane of O, one for each outermost cation. Polarisation is counted from the cubic fluorite's, with every O kept between its two planes of cations.", "method": "Plane-wave PAW DFT in VASP 6.6.1 at 520 eV, with 2 irreducible k-points, Gaussian smearing of 0.15 eV and no spin. For each face the learned potential PET-MAD proposed structures, from a basin-hopping search of the registry and the outermost atoms' places, at one orientation of the electrode. Where it found several low ones, they were ranked by three DFT steps each, in a film of 6 cation planes whose middle was held as in the bulk. The whole stack's atoms and its third cell vector were then relaxed in r²SCAN+rVV10, with PET-MAD proposing the steps. Every other method is a single point on that structure. A barrier is the distance from the Fermi level to the film's band edge, extrapolated to its outermost cations along the straight line of the electrostatic potential at its middle's atoms, whose slope is the field. In a polar (001) fluorite that line is fitted with a tail from each face, which falls to 31% a plane, so its field is the one that the middle would have without the faces' distortions. r²SCAN+rVV10's edges are those of a crystal that repeats the film's middle, on a Γ-centred mesh and without spin–orbit coupling. Each other method's edges are those, moved by its difference from r²SCAN+rVV10 in the bulk. r²SCAN+rVV10, PBEsol, LDA and RPBE, whose gaps are too small, are each self-consistent in the whole stack, as is TASK, whose gap is wider. The values with HSE06's edges keep r²SCAN+rVV10's potential and Fermi level in the stack. The polarisation is the Berry phase of the crystal that repeats the middle, and the displacement field adds the electrons' response to the film's field, by PBEsol's optical permittivity. A layer's offset is null where it lacks a fifth or more of the bulk's anions. A contact is a pair within 1.2 times the sum of its covalent radii, and isn't a bond where anions lie between two metals.", "known_errors": "These ideal interfaces miss our marks against measured ones, which are rough, oxidised and full of defects. Our 52 barriers with HSE06's edges are a mean of 0.6 eV (28%) off, counting three that we couldn't calculate as wholly wrong, and their changes between electrodes 0.47 eV (94%), with 71% of signs right. In GaN the Fermi level always came out too near the valence band, by up to 1.2 eV. In our own tests, HSE06 in the whole stack differed from its edges alone by a mean of 0.15 eV, and by up to 0.7 (25%). An electrode twice as thick moved two stacks' barriers by up to 0.07 eV (3%), and Quantum ESPRESSO matched VASP's PBEsol barriers to a mean of 0.01 eV (under 1%). The barriers' changes on switching also miss our mark. Eight are a mean of 0.7 eV (130%) from measured ones, which is worse than guessing no change. SrRuO₃'s screening length on BaTiO₃ is 2.1 and 3.4 times two measured ones. An electrode twice as thick moved two stacks' changes by 0.05 eV (14 and 10%). The four built-in voltages that we checked against measurements were a mean of 1.3 V (about 190%) off, and two had the wrong sign. These energies have no measured values to be checked against. Faces of nearly the same energy can have very different barriers, and the search can miss a lower one. Between HfO₂, Hf₀.₅Zr₀.₅O₂ and ZrO₂ on one electrode, beyond the usual shift between those films, 30% of the barriers differed by over 0.25 eV (14% of their mean), and the worst by 2.5 eV, which can reverse the change on switching. So such a difference may come from the face that was found, and not from the film or electrode.", "numerical_checks": {"polarised_upwards": "The relaxation took 10 DFT points, and left a largest force of 0.028 eV/Å. With the faces' tails fitted, r²SCAN+rVV10's voltage across the film, as the top's barrier less the bottom's, is -0.72 V, where a plain line gives -0.66. A single point with spin ended with moments of up to 0.31 µB, on Ti, and an energy 0.273 eV a cell lower. A finer k-mesh moves PBEsol's barriers by up to 0.007 eV (0.2% of its gap), and the voltage across the film from -0.568 to -0.580 V (by 2%). Spin moves r²SCAN+rVV10's barriers by up to 0.042 eV (1.0% of its gap), and the voltage across the film from -0.718 to -0.670 V (by 7%).", "polarised_downwards": "The relaxation took 12 DFT points, and left a largest force of 0.023 eV/Å. With the faces' tails fitted, r²SCAN+rVV10's voltage across the film, as the top's barrier less the bottom's, is 0.85 V, where a plain line gives 0.91. A single point with spin ended with moments of up to 0.29 µB, on Ti, and an energy 0.214 eV a cell lower. A finer k-mesh moves PBEsol's barriers by up to 0.000 eV (0.0% of its gap), and the voltage across the film from 0.666 to 0.666 V (by 0%). Spin moves r²SCAN+rVV10's barriers by up to 0.042 eV (1.0% of its gap), and the voltage across the film from 0.854 to 0.815 V (by 5%)."}, "doubts": ["Some of these results are doubtful; see the notes after them."], "the_film's_bulk": {"lattice": "stress-free", "atoms_in_its_cell": 12, "that_cell's_r²SCAN+rVV10_edges_A": [5.269, 5.059, 5.081], "angles_deg": [90.0, 90.0, 90.0], "gaps_eV": {"r²SCAN+rVV10": 4.39, "PBEsol": 3.83, "LDA": 3.79, "RPBE": 3.93, "TASK": 5.1, "HSE06": 5.53}, "the_polar_phase's_r²SCAN+rVV10_polarisation_across_the_film_uC_per_cm2": 54.3, "its_PBEsol_optical_permittivity": 5.43}, "the_electrodes": {"crystal": "rock-salt TiN", "face": "Ti-ended TiN(111)", "r²SCAN+rVV10_bulk_a_b_c_A": [4.222, 4.222, 4.222], "principal_strains_to_fit_the_film_percent": [1.9, 1.7], "atomic_planes": 7, "atoms_in_its_first_plane": {"Ti": 10}}, "on_switching": {"about": "Each polarity has its own lowest interfaces, so these include any change in their bonding or registry, which a real electrode may not follow. The effective screening length is ε₀ times the barrier's change over the displacement field's, and is negative where that bonding outweighs the imperfect screening.", "the_bottom_electrode": {"electron_barrier_with_the_polarisation_pointing_away_less_towards_it_eV": {"r²SCAN+rVV10": 0.58, "PBEsol": 0.46, "LDA": 0.45, "RPBE": 0.5, "TASK": 0.75, "the_methods_agree_in_sign": "yes", "PBEsol_on_a_finer_k-mesh": 0.47, "r²SCAN+rVV10_with_spin": 0.54}, "r²SCAN+rVV10_effective_screening_length_A": 0.062}, "the_top_electrode": {"electron_barrier_with_the_polarisation_pointing_away_less_towards_it_eV": {"r²SCAN+rVV10": 0.99, "PBEsol": 0.77, "LDA": 0.73, "RPBE": 0.85, "TASK": 1.38, "the_methods_agree_in_sign": "yes", "PBEsol_on_a_finer_k-mesh": 0.78, "r²SCAN+rVV10_with_spin": 0.94}, "r²SCAN+rVV10_effective_screening_length_A": 0.106}, "built-in_voltage_as_the_top's_electron_barrier_less_the_bottom's_interpolated_to_no_displacement_field_V": {"r²SCAN+rVV10": 0.1, "PBEsol": 0.07, "LDA": 0.07, "RPBE": 0.07, "TASK": 0.07, "the_methods_agree_in_sign": "yes"}, "mean_of_the_two_electron_barriers_upwards_less_downwards_eV": {"r²SCAN+rVV10": -0.2, "PBEsol": -0.16, "LDA": -0.14, "RPBE": -0.17, "TASK": -0.32, "the_methods_agree_in_sign": "yes"}, "energy_polarised_upwards_less_downwards_J_per_m2": {"r²SCAN+rVV10": -0.16, "PBEsol": -0.11, "LDA": -0.11, "RPBE": -0.14, "the_methods_agree_in_sign": "yes", "PBEsol_on_a_finer_k-mesh": -0.12, "r²SCAN+rVV10_with_spin": -0.17}, "r²SCAN+rVV10_voltage_on_the_top_electrode_that_would_make_both_equally_stable_to_first_order_V": 0.19}, "what_the_change_does": {"about": "These are against the same capacitor with no change. The changed face was searched afresh, so they include any change in its reconstruction or registry, which can outweigh a small change's own effect. The O goes to O₂ at 0 K, with no zero-point energy or correction of the molecule's binding.", "without_the_change": "It stays polar, with 85% of the bulk's polarisation across its middle.", "polarised_upwards": {"outcome": "It stays polar, with 82% of the bulk's polarisation across its middle, though at a face it became distorted.", "shift_of_the_top's_electron_barrier_eV": {"r²SCAN+rVV10": -0.11, "PBEsol": -0.1, "LDA": -0.09, "RPBE": -0.11, "TASK": -0.2, "the_methods_agree_in_sign": "yes"}, "energy_of_the_change_eV_for_each_atom_removed": {"r²SCAN+rVV10": 5.56, "PBEsol": 5.23, "LDA": 5.77, "RPBE": 4.61, "the_methods_agree_in_sign": "yes", "PBEsol_on_a_finer_k-mesh": 5.22, "r²SCAN+rVV10_with_spin": 5.53}}, "polarised_downwards": {"outcome": "It stays polar, with 77% of the bulk's polarisation across its middle.", "shift_of_the_top's_electron_barrier_eV": {"r²SCAN+rVV10": 0.3, "PBEsol": 0.23, "LDA": 0.22, "RPBE": 0.25, "TASK": 0.37, "the_methods_agree_in_sign": "yes"}, "energy_of_the_change_eV_for_each_atom_removed": {"r²SCAN+rVV10": 5.69, "PBEsol": 5.32, "LDA": 5.85, "RPBE": 4.72, "the_methods_agree_in_sign": "yes", "PBEsol_on_a_finer_k-mesh": 5.32, "r²SCAN+rVV10_with_spin": 5.67}}}, "polarised_upwards": {"outcome": "It stays polar, with 82% of the bulk's polarisation across its middle, though at a face it became distorted.", "between_the_outermost_cation_planes_A": 17.53, "barriers_at_the_bottom_and_top_eV": {"HSE06's edges on r²SCAN+rVV10's line-up": {"for_electrons": [1.27, 0.55], "for_holes": [4.29, 5.01]}, "r²SCAN+rVV10": {"for_electrons": [0.86, 0.14], "for_holes": [3.56, 4.28]}, "PBEsol": {"for_electrons": [0.73, 0.16], "for_holes": [3.13, 3.7]}, "LDA": {"for_electrons": [0.71, 0.17], "for_holes": [3.11, 3.65]}, "RPBE": {"for_electrons": [0.75, 0.12], "for_holes": [3.21, 3.84]}, "TASK": {"for_electrons": [1.01, -0.01], "for_holes": [4.12, 5.14]}, "PBEsol_on_a_finer_k-mesh": {"for_electrons": [0.74, 0.16], "for_holes": [3.12, 3.7]}, "r²SCAN+rVV10_with_spin": {"for_electrons": [0.82, 0.15], "for_holes": [3.61, 4.28]}}, "upward_field_in_the_film_MV_per_cm": {"r²SCAN+rVV10": -4.1, "PBEsol": -3.2, "LDA": -3.1, "RPBE": -3.6, "TASK": -5.9}, "r²SCAN+rVV10_in_the_middle": {"upward_polarisation_of_its_structure_at_no_field_uC_per_cm2": 44.6, "upward_displacement_field_uC_per_cm2": 42.7, "strain_across_the_film_percent": 0.2}, "r²SCAN+rVV10_cation_planes_from_the_bottom": {"height_A": [0.0, 2.49, 5.05, 7.59, 10.14, 12.69, 15.24, 17.53], "cations'_offset_above_their_layer's_anions_A": [null, 0.22, 0.24, 0.24, 0.24, 0.24, 0.2, null], "that_offset_in_the_bulk_A": [0.29, 0.29, 0.29, 0.29, 0.29, 0.29, 0.29, 0.29], "states_at_the_Fermi_level_per_eV_and_cation": [0.25, 0.021, 0.0034, 0.0038, 0.017, 0.17, 0.21, 0.49], "nearest_phase_of_each_pair_of_neighbouring_layers": ["polar upwards", "polar upwards", "polar upwards", "polar upwards", "polar upwards", "polar upwards", "distorted"], "cations'_mean_Bader_charge_e": [2.2, 2.67, 2.68, 2.68, 2.68, 2.66, 2.63, 1.28]}, "r²SCAN+rVV10_interfaces": {"bottom": {"outermost_cations_to_the_electrode's_first_plane_A": 2.77, "that_plane's_buckling_A": 0.17, "outermost_non-metals'_heights_beyond_those_cations_A": {"O": [1.44, 1.46, 1.51, 1.53, 1.62, 1.62]}, "contacts_from_the_film_to_the_electrode": [{"pair": "O–Ti", "per_nm2": 22.5, "shortest_and_mean_A": [2.07, 2.15]}, {"pair": "Zr–Ti", "per_nm2": 25.0, "shortest_and_mean_A": [2.9, 3.42]}], "Bader_charge_of_the_electrode's_nearer_half_e_per_nm2": 5.96, "outermost_non-metals'_mean_Bader_charges_e": {"O": -1.41}, "search": "PET-MAD relaxed 192 structures, and DFT tried 4. In J/m² over the chosen one they had 0.03, 0.00, 0.02, 0.06 in r²SCAN+rVV10, roughly, and -0.03, 0.00, 0.00, 0.08 on PET-MAD."}, "top": {"outermost_cations_to_the_electrode's_first_plane_A": 2.57, "that_plane's_buckling_A": 0.08, "contacts_from_the_film_to_the_electrode": [{"pair": "Zr–Ti", "per_nm2": 27.5, "shortest_and_mean_A": [2.89, 3.28]}], "the_film_is_reconstructed_here": "Its atoms under the outermost cations lie up to 0.6 Å from the bulk's sites.", "Bader_charge_of_the_electrode's_nearer_half_e_per_nm2": 0.05, "search": "Of 192 structures relaxed on PET-MAD, no other was distinct and low enough to try in DFT."}}, "r²SCAN+rVV10_structure": {"formula": "O90Zr48Ti40N30", "cell_A": [[5.269, 0.0, 0.0], [0.0, 15.177, 0.0], [0.352, 4.63, 29.935]], "only_these_atoms_are_printed": "those from 0.7 Å inside the outermost cations' planes to 3.7 Å outside", "atoms_x_y_z_A": "Ti 0.67 4.49 -2.86; Ti 3.33 3.00 -2.84; Ti 3.23 6.03 -2.80; Ti 3.32 12.13 -2.78; Ti 0.70 10.51 -2.77; Ti 0.57 7.52 -2.76; Ti 3.21 9.05 -2.75; Ti 0.58 1.52 -2.75; Ti 3.32 15.16 -2.70; Ti 0.67 13.63 -2.70; O 1.54 3.07 -1.62; O 4.19 4.51 -1.62; O 4.03 7.49 -1.53; O 1.46 6.01 -1.51; O 4.13 1.59 -1.46; O 1.42 8.93 -1.44; Zr 5.16 15.14 -0.04; Zr 2.51 7.61 -0.04; Zr 5.20 10.12 0.00; Zr 2.63 2.47 0.02; Zr 2.52 12.68 0.02; Zr 5.27 5.06 0.04; Zr 2.46 10.16 17.51; Zr 5.12 7.52 17.52; Zr 5.03 2.42 17.53; Zr 2.40 5.16 17.53; Zr 5.08 12.56 17.53; Zr 2.46 0.07 17.54; Ti 0.99 6.09 20.06; Ti 3.61 7.61 20.07; Ti 3.62 1.56 20.08; Ti 0.99 9.15 20.08; Ti 3.64 13.70 20.10; Ti 0.97 0.05 20.10; Ti 3.66 10.68 20.11; Ti 1.03 12.19 20.12; Ti 3.65 4.58 20.14; Ti 1.02 3.07 20.14; N 4.50 9.13 21.17; N 1.85 7.62 21.17; N 4.48 0.05 21.20; N 4.50 6.11 21.20; N 1.87 13.72 21.21; N 1.89 10.65 21.21; N 1.86 1.55 21.22"}}, "polarised_downwards": {"outcome": "It stays polar, with 77% of the bulk's polarisation across its middle.", "between_the_outermost_cation_planes_A": 17.55, "barriers_at_the_bottom_and_top_eV": {"HSE06's edges on r²SCAN+rVV10's line-up": {"for_electrons": [0.69, 1.54], "for_holes": [4.89, 4.03]}, "r²SCAN+rVV10": {"for_electrons": [0.28, 1.13], "for_holes": [4.16, 3.31]}, "PBEsol": {"for_electrons": [0.27, 0.93], "for_holes": [3.61, 2.94]}, "LDA": {"for_electrons": [0.26, 0.9], "for_holes": [3.57, 2.93]}, "RPBE": {"for_electrons": [0.25, 0.97], "for_holes": [3.73, 3.01]}, "TASK": {"for_electrons": [0.27, 1.37], "for_holes": [4.88, 3.78]}, "PBEsol_on_a_finer_k-mesh": {"for_electrons": [0.27, 0.93], "for_holes": [3.61, 2.94]}, "r²SCAN+rVV10_with_spin": {"for_electrons": [0.27, 1.09], "for_holes": [4.16, 3.35]}}, "upward_field_in_the_film_MV_per_cm": {"r²SCAN+rVV10": 4.9, "PBEsol": 3.8, "LDA": 3.6, "RPBE": 4.1, "TASK": 6.3}, "r²SCAN+rVV10_in_the_middle": {"upward_polarisation_of_its_structure_at_no_field_uC_per_cm2": -42.0, "upward_displacement_field_uC_per_cm2": -39.7, "strain_across_the_film_percent": 0.2}, "r²SCAN+rVV10_cation_planes_from_the_bottom": {"height_A": [0.0, 2.33, 4.9, 7.45, 10.0, 12.54, 15.11, 17.55], "cations'_offset_above_their_layer's_anions_A": [null, -0.22, -0.23, -0.23, -0.23, -0.23, -0.19, null], "that_offset_in_the_bulk_A": [-0.29, -0.29, -0.29, -0.29, -0.29, -0.29, -0.29, -0.29], "states_at_the_Fermi_level_per_eV_and_cation": [0.35, 0.081, 0.022, 0.0017, 0.00049, 0.0027, 0.025, 0.36], "nearest_phase_of_each_pair_of_neighbouring_layers": ["polar downwards, but distorted", "polar downwards", "polar downwards", "polar downwards", "polar downwards", "polar downwards", "polar downwards"], "cations'_mean_Bader_charge_e": [1.92, 2.64, 2.68, 2.68, 2.68, 2.68, 2.67, 1.64]}, "r²SCAN+rVV10_interfaces": {"bottom": {"outermost_cations_to_the_electrode's_first_plane_A": 2.6, "that_plane's_buckling_A": 0.26, "outermost_non-metals'_heights_beyond_those_cations_A": {"O": [1.28, 1.28, 1.33, 1.34, 1.51, 1.51]}, "contacts_from_the_film_to_the_electrode": [{"pair": "O–Ti", "per_nm2": 22.5, "shortest_and_mean_A": [2.01, 2.16]}, {"pair": "Zr–Ti", "per_nm2": 23.8, "shortest_and_mean_A": [2.75, 3.24]}], "the_film_is_reconstructed_here": "Its atoms under the outermost cations lie up to 0.7 Å from the bulk's sites.", "Bader_charge_of_the_electrode's_nearer_half_e_per_nm2": 5.66, "outermost_non-metals'_mean_Bader_charges_e": {"O": -1.42}, "search": "PET-MAD relaxed 192 structures, and DFT tried 4. In J/m² over the chosen one they had 0.04, 0.00, 0.00, 0.06 in r²SCAN+rVV10, roughly, and -0.00, 0.00, 0.04, 0.44 on PET-MAD."}, "top": {"outermost_cations_to_the_electrode's_first_plane_A": 2.7, "that_plane's_buckling_A": 0.03, "contacts_from_the_film_to_the_electrode": [{"pair": "Zr–Ti", "per_nm2": 25.0, "shortest_and_mean_A": [3.02, 3.33]}], "Bader_charge_of_the_electrode's_nearer_half_e_per_nm2": -0.45, "search": "Of 192 structures relaxed on PET-MAD, no other was distinct and low enough to try in DFT."}}, "r²SCAN+rVV10_structure": {"formula": "Zr48O90Ti40N30", "cell_A": [[5.269, 0.0, 0.0], [0.0, 15.177, 0.0], [-1.998, -6.409, 29.933]], "only_these_atoms_are_printed": "those from 0.7 Å inside the outermost cations' planes to 3.7 Å outside", "atoms_x_y_z_A": "N 5.17 7.67 -3.70; N 2.58 9.17 -3.70; N 5.22 13.77 -3.69; N 2.53 0.10 -3.69; Ti 0.90 12.18 -2.70; Ti 3.33 4.60 -2.70; Ti 3.53 10.76 -2.69; Ti 0.69 3.16 -2.69; Ti 0.77 6.11 -2.60; Ti 3.46 13.74 -2.59; Ti 3.40 1.65 -2.59; Ti 0.83 9.20 -2.57; Ti 0.82 0.11 -2.44; Ti 3.45 7.66 -2.44; O 4.41 12.14 -1.51; O 1.77 10.81 -1.51; O 1.51 4.46 -1.34; O 4.15 3.32 -1.33; O 1.82 13.61 -1.28; O 4.45 9.33 -1.28; Zr 0.36 2.59 -0.02; Zr 3.01 5.13 -0.02; Zr 2.80 15.18 0.00; Zr 0.16 7.74 0.01; Zr 2.83 9.90 0.01; Zr 0.21 12.97 0.02; Zr 0.12 0.06 17.55; Zr 2.75 12.71 17.55; Zr 0.10 10.23 17.55; Zr 2.73 7.64 17.56; Zr 0.09 5.15 17.56; Zr 2.72 2.56 17.56; Ti 1.41 13.42 20.24; Ti 4.06 11.87 20.24; Ti 4.04 14.94 20.25; Ti 1.42 1.29 20.25; Ti 1.43 7.33 20.26; Ti 4.07 8.86 20.26; Ti 4.06 5.83 20.26; Ti 1.46 4.29 20.26; Ti 1.45 10.37 20.27; Ti 4.10 2.80 20.27"}}, "notes_on_the_results": {"doubts": ["With the film polarised upwards, in r²SCAN+rVV10 a band edge at a face is within 0.3 eV of the Fermi level or past it, so carriers may spill into the film and screen it more than they would with the true gap.", "With the film polarised upwards, the top face's electron barrier hardly rises from PBEsol to r²SCAN+rVV10, though the gap does, so electrons in the film probably pin it, and its value with HSE06's edges may be too high.", "With the film polarised downwards, in r²SCAN+rVV10 a band edge at a face is within 0.3 eV of the Fermi level or past it, so carriers may spill into the film and screen it more than they would with the true gap.", "With the film polarised downwards, the bottom face's electron barrier hardly rises from PBEsol to r²SCAN+rVV10, though the gap does, so electrons in the film probably pin it, and its value with HSE06's edges may be too high.", "In the capacitor that it's compared with, in r²SCAN+rVV10 a band edge at a face is within 0.3 eV of the Fermi level or past it, so carriers may spill into the film and screen it more than they would with the true gap.", "In the capacitor that it's compared with, the top face's electron barrier hardly rises from PBEsol to r²SCAN+rVV10, though the gap does, so electrons in the film probably pin it, and its value with HSE06's edges may be too high."]}, "run_times": ["r²SCAN+rVV10 relaxation of the film's bulk crystal in VASP (12 atoms): 608 s on 32 vCPUs (AMD EPYC).", "r²SCAN+rVV10, PBEsol, LDA, RPBE, TASK band edges of the film's bulk crystal in VASP (12 atoms): 92 s on 32 vCPUs (AMD EPYC).", "HSE06 band edges of the film's bulk crystal in VASP (12 atoms): 2,387 s on 32 vCPUs (AMD EPYC).", "r²SCAN+rVV10 Berry phases and PBEsol optical permittivity of the film's bulk crystal in VASP (12 atoms): 736 s on 32 vCPUs (AMD EPYC).", "r²SCAN+rVV10 relaxation of an electrode's bulk crystal in VASP (8 atoms): 752 s on 16 vCPUs (AMD EPYC).", "r²SCAN+rVV10 relaxation and single points of a molecule in VASP (2 atoms): 313 s on 16 vCPUs (AMD EPYC).", "search for an interface's structure with the learned potential PET-MAD, 4 runs (136 to 142 atoms): 482 to 816 s each on 32 vCPUs (AMD EPYC, Intel Xeon).", "first relaxation of a capacitor with the learned potential PET-MAD, 10 runs (178 to 214 atoms): 14 to 31 s each on 8 vCPUs (AMD EPYC, Intel Xeon).", "r²SCAN+rVV10 relaxation of a capacitor in VASP, with steps from PET-MAD, 12 runs (178 to 214 atoms): 2,606 to 12,395 s each on 32 vCPUs (AMD EPYC, Intel Xeon).", "r²SCAN+rVV10 single point of a capacitor in VASP, with Bader charges by critic2, 3 runs (208 to 214 atoms): 2,128 to 2,556 s each on 32 vCPUs (AMD EPYC, Intel Xeon).", "PBEsol, LDA, RPBE single points of a capacitor in VASP, 3 runs (208 to 214 atoms): 2,882 to 6,211 s each on 32 vCPUs (AMD EPYC).", "PBEsol single point of a capacitor in VASP, 3 runs (208 to 214 atoms): 1,970 to 3,545 s each on 32 vCPUs (AMD EPYC).", "r²SCAN+rVV10 single point of a capacitor with spin in VASP, 3 runs (208 to 214 atoms): 3,928 to 5,208 s each on 32 vCPUs (AMD EPYC, Intel Xeon).", "TASK single point of a capacitor in VASP, 3 runs (208 to 214 atoms): 1,871 to 2,896 s each on 32 vCPUs (AMD EPYC, Intel Xeon).", "r²SCAN+rVV10 band edges and Berry phase of a crystal that repeats the film's middle in VASP, 3 runs (12 atoms): 99 to 110 s each on 32 vCPUs (AMD EPYC, Intel Xeon)."]}